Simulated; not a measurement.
{"formula": "Ca2Au3Ge", "space_group": "Pmm2", "property": "Bader charges", "method": {"name": "r²SCAN, with Bader's analysis of the density", "program": "our DFT code", "known_error": "In our tests on over 100 crystals, our DFT code's and VASP's mean charges of an element differed by 0.01 e in the median, and by about 0.3 e at most, in perchlorates, where our DFT code's match a calculation with all the electrons."}, "notes": ["Sites are numbered by element in the order of the structure's list, and are given only where an element's atoms differ by 0.05 e or more.", "A Bader charge is not an oxidation state: in a salt it's usually smaller, and in an alloy it also counts how the atoms share the space.", "Our own script averages the atoms' charges, and gives any maximum of the density on a bond between two like atoms of a non-metal or metalloid to those atoms.", "Electrons between the atoms, as in an electride, count as an atom's unless the density has a maximum there.", "The values leave out spin–orbit coupling."], "structure": {"cell": {"a": 3.629, "b": 4.602, "c": 7.923}, "sites": [["Ca", "1a", 0, 0, 0], ["Ca", "1b", 0, 0.5, 0.4776], ["Au", "1c", 0.5, 0, 0.3289], ["Au", "1c", 0.5, 0, 0.6781], ["Au", "1d", 0.5, 0.5, 0.136], ["Ge", "1d", 0.5, 0.5, 0.8116]], "relaxed_in": "r²SCAN", "starting_structure": "a calculated one from the Alexandria database"}, "values": {"mean_charges_e": {"Ca": 1.45, "Au": -0.88, "Ge": -0.26}, "charges_of_unlike_sites_e": {"Au1": -0.83, "Au2": -0.91, "Au3": -0.9}, "mean_basin_volumes_Å3": {"Ca": 13.5, "Au": 27.5, "Ge": 22.9}}, "ground_state": {"method": "r²SCAN", "program": "our DFT code", "energy_above_hull_meV_per_atom": 35, "magnetic_order": "none"}, "run_times": {"this_property": ["Our DFT code, r²SCAN single point with Bader charges (6 atoms, 660 k-points): 39 s on 4 vCPUs (AMD EPYC)."]}}